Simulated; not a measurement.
{"formula": "V3Br8", "space_group": "R-3m", "property": "magnetic ground state among collinear orders", "method": {"name": "r²SCAN+U+rVV10 (U = 1 eV on V)", "program": "dft", "known_error": "On oxides and halides with a U in our tests, it told rightly whether a magnet has a net moment or is an antiferromagnet in 158 of 184, missed measured ordered moments by 0.3 μB on average, and gave an order to 10 of 11 that really have none. Its competing phases and elements may have used any of our builds. Put on one zero, their energies agreed within 0.13 meV per atom in nine of ten, but about one magnetic run in fifty ended in another state."}, "notes": ["The moments are spins alone, and a site's is that within a sphere whose radius is about 0.4 of its atom's shortest bond.", "A label such as Br3 counts that element's sites, in the structure's order.", "The polarisation is averaged over about 0.1 eV."], "caution": "Some of these results are doubtful; see the notes after them.", "structure": {"cell": {"a": 7.458, "c": 36.568}, "sites": [["V", "18h", 0.1666, 0.8334, 0.4164], ["Br", "6c", 0, 0, 0.2086], ["Br", "6c", 0, 0, 0.3751], ["Br", "18h", 0.1611, 0.8389, 0.5449], ["Br", "18h", 0.1616, 0.8384, 0.7111]], "relaxed_in": "r²SCAN+U+rVV10 (U = 1 eV on V)", "starting_structure": "a guess, made by putting other elements into another crystal's structure, and relaxing or resizing it with learned potentials"}, "values": {"magnetic_order": "ferromagnetic", "kind_of_order_is_decided_in_this_method": false, "net_moment_μB_per_formula_unit": 7.0, "magnetisation_T": 0.28, "site_moments_μB": {"V": 2.16, "Br3": -0.06, "Br4": -0.06}, "spin_polarisation_at_fermi_level_percent": 100, "whole_band_gap_of_the_insulating_spin_eV": 3.7, "list_of_orders": [{"order": "parallel spins", "energy_meV_per_magnetic_atom": 0}, {"order": "spins opposed in none of the V–V pairs at 3.73 Å, all at 6.08 Å and none at 6.48 Å", "energy_meV_per_magnetic_atom": 0.9}, {"order": "spins opposed in none of the V–V pairs at 3.73 Å, none at 6.08 Å and all at 6.48 Å", "energy_meV_per_magnetic_atom": 1.4}, {"order": "spins opposed in none of the V–V pairs at 3.73 Å, all at 6.08 Å and all at 6.48 Å", "energy_meV_per_magnetic_atom": 2.1}]}, "ground_state": {"method": "r²SCAN+U+rVV10", "program": "dft", "energy_above_hull_meV_per_atom": 13}, "notes_on_the_results": {"notes": ["By their coarse meshes of k-points, the list's energies can be several meV off.", "The magnetic order is undecided, since the lowest states are too close to rank with confidence. One of them has opposed spins and no net moment, and the values are for another.", "This is the lowest state found from 20 collinear starts. The list's distances and energies, per V, are from rougher runs with fewer k-points, on the structure relaxed from parallel spins. The list leaves out further states, from +10.4 up.", "The electrons with a U may settle in several states, and this is the lowest that a search found in this cell.", "The ground state's Fermi level lies about 0.2 eV above a gap of about 0.6 eV, with 2 electrons between them for every 22 atoms. It is a half-metal, with its gap in the minority spin.", "The crystal comes out as a metal with its U, which suits insulators: a U favours moments, and an order of charges or orbitals that would open a gap can be missed."]}}